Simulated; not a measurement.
{"series": "Capture at the (-1/-2) level of Mg_Si in 4H-SiC, alone and with a neighbouring defect", "what_changes": "the neighbour", "about": "These values are gathered from the members' own records, and the series may have further members that aren't given here. A pair of members is compared in the methods that have both. The methods disagree on it if two put it in opposite orders, each by more than any stated margin, and it's otherwise too close to tell if one is within that margin. Signs are counted likewise. A percentage is null where the mean size is within the margin. Agreement between methods doesn't show that they're right.", "quantities": [{"quantity": "the level above the valence band, in eV", "methods_and_checks": ["DFT, in supercells of 120 to 224 sites, with the screened hybrid HSE06, r²SCAN with 1/ε∞ of exact exchange (DD-r²SCAN), the middle-range hybrid HISS and plain r²SCAN. Each has its own band edges and its own curves, along the line between the two charges' minima. A small v is a vacancy. HSE06's levels passed their lab check, missing 55 measured ones, mostly in Si, Ge and GaN, by 0.13 eV on average (10% of the gap), while HISS's and r²SCAN's failed it. HSE06's differences within a host missed by 0.14 eV, nearly their own mean size, its only three in oxides were about 0.4 eV too shallow, and no gate oxide or silicon nitride was checked."], "members": [{"member": "Mg_Si", "note": "It lies on the quasi-cubic site of Si.", "HSE06": 1.15, "DD-r²SCAN": 1.31}, {"member": "Mg_Si–v_C", "note": "It lies on the hexagonal site of C and the quasi-cubic site of Si. Its own record has further notes.", "HSE06": 2.83, "DD-r²SCAN": 3.06, "HISS": 3.25, "r²SCAN": 2.49}, {"member": "Mg_Si–v_Si", "note": "It lies on the quasi-cubic site of Si and the quasi-cubic site of Si. Its own record has further notes. The search for starts, in HSE06 or r²SCAN, met a state well under its own lowest Mg_Si–v_Si(-1), at this charge or another, in which the host had rearranged further or another defect had formed. That state wasn't taken as a start. The search for starts, in HSE06 or r²SCAN, met a state well under its own lowest Mg_Si–v_Si(-2), at this charge or another, in which the host had rearranged further or another defect had formed. That state wasn't taken as a start.", "HSE06": 1.71, "HISS": 2.11}, {"member": "Be_Si–Mg_Si", "note": "It lies on the hexagonal site of Si and the hexagonal site of Si. Its own record has further notes.", "HSE06": 1.13, "r²SCAN": 0.85}, {"member": "B_C–Mg_Si", "note": "It lies on the quasi-cubic site of C and the quasi-cubic site of Si. Its own record has further notes.", "DD-r²SCAN": 1.85, "HISS": 2.08, "r²SCAN": 1.4}, {"member": "B_Si–Mg_Si", "note": "It lies on the quasi-cubic site of Si and the quasi-cubic site of Si. Its own record has further notes.", "HSE06": 1.05, "DD-r²SCAN": 1.2, "HISS": 1.3}, {"member": "C_Si–Mg_Si", "note": "It lies on the quasi-cubic site of Si and the quasi-cubic site of Si.", "HSE06": 1.52, "DD-r²SCAN": 1.7, "HISS": 1.86, "r²SCAN": 1.2}, {"member": "Mg_Si–C_i", "note": "It lies on the quasi-cubic site of Si.", "HSE06": 2.51, "DD-r²SCAN": 2.68, "HISS": 2.86, "r²SCAN": 2.14}, {"member": "Mg_Si–Mg_Si", "note": "It lies on the hexagonal site of Si and the quasi-cubic site of Si. Its own record has further notes.", "HSE06": 1.1, "DD-r²SCAN": 1.26}, {"member": "Al_Si–Mg_Si", "note": "It lies on the hexagonal site of Si and the quasi-cubic site of Si. Its own record has further notes.", "DD-r²SCAN": 1.17}, {"member": "Mg_Si–Si_C", "note": "It lies on the quasi-cubic site of C and the quasi-cubic site of Si. Its own record has further notes.", "HSE06": 2.37, "DD-r²SCAN": 2.55, "HISS": 2.72, "r²SCAN": 2.02}, {"member": "Mg_Si–Sc_Si", "note": "It lies on the hexagonal site of Si and the quasi-cubic site of Si. Its own record has further notes.", "DD-r²SCAN": 1.18, "HISS": 1.28}, {"member": "Mg_Si–Ti_Si", "note": "It lies on the quasi-cubic site of Si and the quasi-cubic site of Si.", "HSE06": 1.1, "HISS": 1.37}, {"member": "Mg_Si–V_Si", "note": "It lies on the quasi-cubic site of Si and the quasi-cubic site of Si.", "HSE06": 2.01, "DD-r²SCAN": 2.14, "HISS": 2.0, "r²SCAN": 1.89}, {"member": "Ga_Si–Mg_Si", "note": "It lies on the hexagonal site of Si and the quasi-cubic site of Si. Its own record has further notes.", "DD-r²SCAN": 1.17, "HISS": 1.26, "r²SCAN": 0.75}, {"member": "Ge_Si–Mg_Si", "note": "It lies on the hexagonal site of Si and the quasi-cubic site of Si. Its own record has further notes.", "DD-r²SCAN": 1.37, "r²SCAN": 0.93}]}, {"quantity": "the mean of the two charges' relaxation energies, in eV", "methods_and_checks": ["DFT, in supercells of 120 to 224 sites, with the screened hybrid HSE06, r²SCAN with 1/ε∞ of exact exchange (DD-r²SCAN), the middle-range hybrid HISS and plain r²SCAN. Each has its own band edges and its own curves, along the line between the two charges' minima. A small v is a vacancy. These missed their lab check: 20 in HSE06, mostly in GaN, were too large by 0.17 eV on average (53% of their mean), as an offset and not a factor, though changes within a host were good to 28%."], "members": [{"member": "Mg_Si", "note": "It lies on the quasi-cubic site of Si.", "HSE06": 0.37, "HISS": 0.48, "r²SCAN": 0.25}, {"member": "Mg_Si–v_C", "note": "It lies on the hexagonal site of C and the quasi-cubic site of Si. Its own record has further notes.", "HISS": 0.48, "r²SCAN": 0.41}, {"member": "Mg_Si–v_Si", "note": "It lies on the quasi-cubic site of Si and the quasi-cubic site of Si. Its own record has further notes. In HSE06 and HISS Mg_Si–v_Si(-2) changes its electronic state on the way to the conduction band, probably as its remaining hole hops to the carrier's atom."}, {"member": "Be_Si–Mg_Si", "note": "It lies on the hexagonal site of Si and the hexagonal site of Si. Its own record has further notes.", "HSE06": 0.38, "DD-r²SCAN": 0.39, "HISS": 0.48, "r²SCAN": 0.25}, {"member": "B_C–Mg_Si", "note": "It lies on the quasi-cubic site of C and the quasi-cubic site of Si. Its own record has further notes.", "HISS": 0.49, "r²SCAN": 0.36}, {"member": "B_Si–Mg_Si", "note": "It lies on the quasi-cubic site of Si and the quasi-cubic site of Si. Its own record has further notes.", "HSE06": 0.34, "DD-r²SCAN": 0.36}, {"member": "C_Si–Mg_Si", "note": "It lies on the quasi-cubic site of Si and the quasi-cubic site of Si.", "HISS": 0.51, "r²SCAN": 0.36}, {"member": "Mg_Si–C_i", "note": "It lies on the quasi-cubic site of Si.", "HSE06": 0.51, "DD-r²SCAN": 0.52, "r²SCAN": 0.46}, {"member": "Mg_Si–Mg_Si", "note": "It lies on the hexagonal site of Si and the quasi-cubic site of Si. Its own record has further notes.", "HSE06": 0.36, "HISS": 0.49, "r²SCAN": 0.21}, {"member": "Al_Si–Mg_Si", "note": "It lies on the hexagonal site of Si and the quasi-cubic site of Si. Its own record has further notes.", "HSE06": 0.33, "DD-r²SCAN": 0.36, "r²SCAN": 0.23}, {"member": "Mg_Si–Si_C", "note": "It lies on the quasi-cubic site of C and the quasi-cubic site of Si. Its own record has further notes.", "HSE06": 0.33, "DD-r²SCAN": 0.34, "HISS": 0.37, "r²SCAN": 0.3}, {"member": "Mg_Si–Sc_Si", "note": "It lies on the hexagonal site of Si and the quasi-cubic site of Si. Its own record has further notes.", "HSE06": 0.32, "DD-r²SCAN": 0.36, "HISS": 0.46, "r²SCAN": 0.22}, {"member": "Mg_Si–Ti_Si", "note": "It lies on the quasi-cubic site of Si and the quasi-cubic site of Si.", "HSE06": 0.37, "DD-r²SCAN": 0.39, "HISS": 0.48}, {"member": "Mg_Si–V_Si", "note": "It lies on the quasi-cubic site of Si and the quasi-cubic site of Si.", "HSE06": 0.36, "DD-r²SCAN": 0.36, "r²SCAN": 0.32}, {"member": "Ga_Si–Mg_Si", "note": "It lies on the hexagonal site of Si and the quasi-cubic site of Si. Its own record has further notes.", "HSE06": 0.33, "DD-r²SCAN": 0.36, "r²SCAN": 0.23}, {"member": "Ge_Si–Mg_Si", "note": "It lies on the hexagonal site of Si and the quasi-cubic site of Si. Its own record has further notes.", "HSE06": 0.36, "DD-r²SCAN": 0.39, "HISS": 0.47, "r²SCAN": 0.27}]}, {"quantity": "the classical barrier to capturing an electron, in eV, where the level is in the gap and the curves give one under 2.5", "methods_and_checks": ["DFT, in supercells of 120 to 224 sites, with the screened hybrid HSE06, r²SCAN with 1/ε∞ of exact exchange (DD-r²SCAN), the middle-range hybrid HISS and plain r²SCAN. Each has its own band edges and its own curves, along the line between the two charges' minima. A small v is a vacancy. These missed their lab check: half of 16 in HSE06 were 0.12 to 2.3 eV where the measured activation energy is under 0.09, so a high one doesn't show that the real capture is slow."], "members": [{"member": "Mg_Si", "note": "It lies on the quasi-cubic site of Si."}, {"member": "Mg_Si–v_C", "note": "It lies on the hexagonal site of C and the quasi-cubic site of Si. Its own record has further notes.", "HSE06": 0.01, "DD-r²SCAN": 0.0, "HISS": 0.0, "r²SCAN": 0.05}, {"member": "Mg_Si–v_Si", "note": "It lies on the quasi-cubic site of Si and the quasi-cubic site of Si. Its own record has further notes. HSE06's and HISS's rest on an extended curve. In HSE06 and HISS Mg_Si–v_Si(-2) changes its electronic state on the way to the conduction band, probably as its remaining hole hops to the carrier's atom."}, {"member": "Be_Si–Mg_Si", "note": "It lies on the hexagonal site of Si and the hexagonal site of Si. Its own record has further notes. HSE06's is 1.5 to 2.5, by where the extension begins. DD-r²SCAN's, HISS's and r²SCAN's rest on an extended curve. In HSE06 the range of the electron's barrier includes an extension from a point at which two orbitals seem to mix, which tends to be too high."}, {"member": "B_C–Mg_Si", "note": "It lies on the quasi-cubic site of C and the quasi-cubic site of Si. Its own record has further notes."}, {"member": "B_Si–Mg_Si", "note": "It lies on the quasi-cubic site of Si and the quasi-cubic site of Si. Its own record has further notes. HSE06's, DD-r²SCAN's, HISS's and r²SCAN's rest on an extended curve."}, {"member": "C_Si–Mg_Si", "note": "It lies on the quasi-cubic site of Si and the quasi-cubic site of Si."}, {"member": "Mg_Si–C_i", "note": "It lies on the quasi-cubic site of Si.", "HSE06": 0.01, "DD-r²SCAN": 0.05, "HISS": 0.03, "r²SCAN": 0.0}, {"member": "Mg_Si–Mg_Si", "note": "It lies on the hexagonal site of Si and the quasi-cubic site of Si. Its own record has further notes. HSE06's, DD-r²SCAN's and HISS's rest on an extended curve."}, {"member": "Al_Si–Mg_Si", "note": "It lies on the hexagonal site of Si and the quasi-cubic site of Si. Its own record has further notes. HSE06's, DD-r²SCAN's, HISS's and r²SCAN's rest on an extended curve."}, {"member": "Mg_Si–Si_C", "note": "It lies on the quasi-cubic site of C and the quasi-cubic site of Si. Its own record has further notes.", "r²SCAN": 0.07}, {"member": "Mg_Si–Sc_Si", "note": "It lies on the hexagonal site of Si and the quasi-cubic site of Si. Its own record has further notes. HSE06's, DD-r²SCAN's, HISS's and r²SCAN's rest on an extended curve."}, {"member": "Mg_Si–Ti_Si", "note": "It lies on the quasi-cubic site of Si and the quasi-cubic site of Si."}, {"member": "Mg_Si–V_Si", "note": "It lies on the quasi-cubic site of Si and the quasi-cubic site of Si."}, {"member": "Ga_Si–Mg_Si", "note": "It lies on the hexagonal site of Si and the quasi-cubic site of Si. Its own record has further notes. HSE06's, DD-r²SCAN's, HISS's and r²SCAN's rest on an extended curve."}, {"member": "Ge_Si–Mg_Si", "note": "It lies on the hexagonal site of Si and the quasi-cubic site of Si. Its own record has further notes."}]}, {"quantity": "the classical barrier to capturing a hole, in eV, where the level is in the gap and the curves give one under 2.5", "methods_and_checks": ["DFT, in supercells of 120 to 224 sites, with the screened hybrid HSE06, r²SCAN with 1/ε∞ of exact exchange (DD-r²SCAN), the middle-range hybrid HISS and plain r²SCAN. Each has its own band edges and its own curves, along the line between the two charges' minima. A small v is a vacancy. These missed their lab check: half of 16 in HSE06 were 0.12 to 2.3 eV where the measured activation energy is under 0.09, so a high one doesn't show that the real capture is slow."], "members": [{"member": "Mg_Si", "note": "It lies on the quasi-cubic site of Si. HSE06's, DD-r²SCAN's, HISS's and r²SCAN's rest on an extended curve."}, {"member": "Mg_Si–v_C", "note": "It lies on the hexagonal site of C and the quasi-cubic site of Si. Its own record has further notes. HSE06's is over 2.5."}, {"member": "Mg_Si–v_Si", "note": "It lies on the quasi-cubic site of Si and the quasi-cubic site of Si. Its own record has further notes. HSE06's and HISS's rest on an extended curve."}, {"member": "Be_Si–Mg_Si", "note": "It lies on the hexagonal site of Si and the hexagonal site of Si. Its own record has further notes. HSE06's, DD-r²SCAN's and HISS's rest on an extended curve."}, {"member": "B_C–Mg_Si", "note": "It lies on the quasi-cubic site of C and the quasi-cubic site of Si. Its own record has further notes."}, {"member": "B_Si–Mg_Si", "note": "It lies on the quasi-cubic site of Si and the quasi-cubic site of Si. Its own record has further notes. HSE06's, DD-r²SCAN's, HISS's and r²SCAN's rest on an extended curve."}, {"member": "C_Si–Mg_Si", "note": "It lies on the quasi-cubic site of Si and the quasi-cubic site of Si. HSE06's, DD-r²SCAN's and HISS's rest on an extended curve."}, {"member": "Mg_Si–C_i", "note": "It lies on the quasi-cubic site of Si. HSE06's is over 2.5. r²SCAN's rests on an extended curve."}, {"member": "Mg_Si–Mg_Si", "note": "It lies on the hexagonal site of Si and the quasi-cubic site of Si. Its own record has further notes. HSE06's is 0.4 to 0.9, by where the extension begins. HISS's and r²SCAN's rest on an extended curve. In HSE06 the range of the hole's barrier includes an extension from a point at which two orbitals seem to mix, which tends to be too high."}, {"member": "Al_Si–Mg_Si", "note": "It lies on the hexagonal site of Si and the quasi-cubic site of Si. Its own record has further notes. HSE06's is 0.4 to 0.8, by where the extension begins. DD-r²SCAN's, HISS's and r²SCAN's rest on an extended curve. In HSE06 the range of the hole's barrier includes an extension from a point at which two orbitals seem to mix, which tends to be too high."}, {"member": "Mg_Si–Si_C", "note": "It lies on the quasi-cubic site of C and the quasi-cubic site of Si. Its own record has further notes. HSE06's is over 2.5."}, {"member": "Mg_Si–Sc_Si", "note": "It lies on the hexagonal site of Si and the quasi-cubic site of Si. Its own record has further notes. HSE06's, DD-r²SCAN's, HISS's and r²SCAN's rest on an extended curve."}, {"member": "Mg_Si–Ti_Si", "note": "It lies on the quasi-cubic site of Si and the quasi-cubic site of Si. HSE06's, DD-r²SCAN's, HISS's and r²SCAN's rest on an extended curve."}, {"member": "Mg_Si–V_Si", "note": "It lies on the quasi-cubic site of Si and the quasi-cubic site of Si."}, {"member": "Ga_Si–Mg_Si", "note": "It lies on the hexagonal site of Si and the quasi-cubic site of Si. Its own record has further notes. HSE06's is 0.4 to 0.8, by where the extension begins. DD-r²SCAN's, HISS's and r²SCAN's rest on an extended curve. In HSE06 the range of the hole's barrier includes an extension from a point at which two orbitals seem to mix, which tends to be too high."}, {"member": "Ge_Si–Mg_Si", "note": "It lies on the hexagonal site of Si and the quasi-cubic site of Si. Its own record has further notes. HSE06's, DD-r²SCAN's, HISS's and r²SCAN's rest on an extended curve."}]}]}